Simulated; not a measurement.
{"formula": "Sc2IrSi3", "space_group": "Cm", "property": "optical response and colour of a metal", "method": {"name": "r²SCAN", "program": "dft", "known_error": "In our tests on 21 metals, its reflectance near 633 nm missed the measured one by 4 percentage points in the median, but by 19 to 28 in copper, TiN and AuAl₂, and in an earlier test by 38 in VN."}, "notes": ["The spectrum is that of independent particles, without local fields or spin–orbit coupling. The free electrons' damping isn't calculated, but taken as 0.1 eV. The transitions between bands are smeared by 0.1 eV, and their lifetimes, which would smooth peaks and dips, are left out.", "A reflectance is a flat surface's at normal incidence, and the colour is that of its mirror reflection in daylight. They and ε are means over polarisations. The film is free-standing and has that mean ε, and the sunlight is AM1.5G. The sphere is far smaller than the wavelength, and a value for a range is a mean over photon energy.", "The lowest plasmon is taken as the first energy at which ε₁ rises through zero with an ε₂ under 2, or under 5 if that zero is sharp. The strongest peak of energy loss can lie far higher. Over 8 eV ε₁ often grazes zero, so the plasmon can be many eV wide, and another zero could have counted. Its energy hasn't been tested against measurement."], "values": {"unscreened_plasma_energy_of_free_electrons_eV": 3.53, "least_unscreened_plasma_energy_over_polarisations_eV": 2.96, "polarisation_of_plasmon_and_onset": "in the direction in which the crystal conducts best", "lowest_plasmon_eV": 18.33, "interband_onset_eV": null, "reflectance_percent": {"450 nm": 50, "550 nm": 52, "633 nm": 57, "650 nm": 57}, "permittivity_at_633_nm": {"ε1": -0.46, "ε2": 25}, "interband_ε2": {"0.5 eV": 44, "0.75 eV": 54, "1 eV": 47, "1.25 eV": 35, "1.5 eV": 27, "2 eV": 23, "3 eV": 16, "5 eV": 11}, "plasmonic_quality_−ε1/ε2_at_633_nm": 0.02, "colour_CIELAB": {"L*": 78, "a*": 3, "b*": 2, "C*": 4}, "sunlight_absorbed_by_an_opaque_piece_percent": 42, "daylight_through_a_10_nm_film_percent": 22, "width_of_hyperbolic_range_eV": 0.0, "absorption_of_a_small_sphere_in_water_um2_per_um3": {"400 to 700 nm": 13, "700 to 1350 nm": 4.5}, "mean_interband_ε2_from_800_to_2500_nm": 42}, "structure": {"cell": {"a": 9.58, "b": 4.123, "c": 6.468, "beta": 130.31}, "sites": [["Sc", "2a", 0, 0, 0], ["Sc", "2a", 0.1118, 0, 0.6091], ["Ir", "2a", 0.3826, 0, 0.5689], ["Si", "2a", 0.3864, 0, 0.1958], ["Si", "2a", 0.692, 0, 0.9659], ["Si", "2a", 0.7202, 0, 0.3948]], "relaxed_in": "r²SCAN", "starting_structure": "a calculated one from the Alexandria database"}, "ground_state": {"method": "r²SCAN", "program": "dft", "energy_above_hull_meV_per_atom": 80, "magnetic_order": "none"}, "notes_on_the_results": {"notes": ["The free electrons' plasma energy is 3.53 eV (4.0 perpendicular to the bc plane, 3.6 along b and 3.0 along c). The plasmon is given for light polarised in the direction in which the crystal conducts best. That polarisation's ε₁ first rises through zero at 0.57 eV, but with an ε₂ of 45 that is too damped to count as a plasmon. The lowest zero that is sharp, or has little loss, is the plasmon at 18.33 eV.", "Up to 8 eV, the mean ε₂ of the transitions between bands has a local peak of 54 at 0.7 eV. For light polarised in the direction in which the crystal conducts best, the ε₂ of the transitions between bands is already over 1 at 0.3 eV, the lowest energy that is looked at, so no onset is given. A clear window, in which it stays under 1 just above the plasmon, is looked for only where the plasmon lies under 5 eV.", "At 633 nm, by axis, ε is −3.6 + 23i along b, −0.61 + 22i at 19° from c and 2.9 + 29i at 22° from a. Depending on the polarisation, the reflectance runs from 55 to 59%, a contrast of 4 points.", "The absorption of a small sphere of it in water has no strong, clear peak between 0.5 and 5 eV, but rises to 47 μm² per μm³ by 5 eV. The sphere's plasmon needs ε₁ near −3.5 and a small ε₂.", "From 0.88 eV to 4.71 eV, ε₁ is negative for one polarisation and positive for another, and that is the widest of several such stretches. But to count as hyperbolic it has to be larger in size than ε₂ in both, and no such range is 0.05 eV wide. Within that stretch it comes nearest at 3.12 eV, where ε is −5.2 + 15i nearly perpendicular to the bc plane and 3.3 + 15i at 4° from c."]}, "run_times": {"this_property": ["r²SCAN single point with independent-particle optics (6 atoms, 648 k-points, 324-point k-mesh for the optics, 71 bands, k·p interpolation between the k-points): 58 s on 4 vCPUs (AMD EPYC)."]}}